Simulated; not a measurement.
{"formula": "La2Pt3AgSn4", "space_group": "P-4m2", "property": "relaxed structure and formation energy", "method": {"name": "r²SCAN", "program": "our DFT code", "known_error": "On alloys and other crystals with few anions or none in our tests, it missed measured formation enthalpies by 0.05 eV per atom and volumes by 1.5% on average. Its competing phases and elements may have used any of our builds. Put on one zero, their energies agreed within 0.13 meV per atom in nine of ten, but about one magnetic run in fifty ended in another state."}, "notes": ["A learned potential took the relaxation's first steps, and DFT finished it. No distortion of lower symmetry was looked for, except any that an order of spins or orbitals brings, so the crystal may be unstable against one.", "The values with spin–orbit coupling rest on a further run, with no atom moved. All the others leave it out. In our tests on six compounds, our DFT code and VASP differed by 0.01 eV per atom on average in the coupling's effect on the formation energy.", "The hull is built from a list of measured and predicted phases of these elements, in the same method. Most of those were relaxed by a learned potential and then loosely by DFT, which in a few left the potential's cell as it was.", "In our tests the cohesive energies of 22 transition metals missed by 0.4 eV per atom on average, and a compound carries its elements' errors in proportion.", "The states at the Fermi level are averaged over about 0.1 eV.", "A label such as Pt1 counts that element's sites, in the structure's order.", "The formation energy is relative to double hcp La, fcc Pt, fcc Ag and grey Sn.", "Our list of phases has no other structure of this formula, so none was compared.", "r²SCAN puts grey tin, the reference for Sn, about 0.1 eV per atom too far below white tin, the metal (against the real difference in Mehl et al., arXiv:2010.07168). So a metal's formation energy can be about 0.1 eV too high for each Sn atom, as our fit to measured intermetallics also finds, with a wide scatter. That changes its energy above the hull only where elemental Sn is a competing phase."], "structure": {"cell": {"a": 4.612, "c": 10.837}, "sites": [["La", "2g", 0, 0.5, 0.2463], ["Pt", "1a", 0, 0, 0], ["Pt", "2g", 0, 0.5, 0.6254], ["Ag", "1b", 0.5, 0.5, 0], ["Sn", "1c", 0.5, 0.5, 0.5], ["Sn", "1d", 0, 0, 0.5], ["Sn", "2g", 0, 0.5, 0.8671]], "relaxed_in": "r²SCAN", "before_relaxation": {"source": "a calculated one from the Alexandria database", "space_group": "P-4m2", "cell": {"a": 4.649, "c": 10.851}, "sites": [["La", "2g", 0, 0.5, 0.2449], ["Pt", "1a", 0, 0, 0], ["Pt", "2g", 0, 0.5, 0.6251], ["Ag", "1b", 0.5, 0.5, 0], ["Sn", "1c", 0.5, 0.5, 0.5], ["Sn", "1d", 0, 0, 0.5], ["Sn", "2g", 0, 0.5, 0.8664]]}}, "values": {"formation_energy_eV_per_atom": -0.875, "energy_above_hull_meV_per_atom": 18, "cohesive_energy_eV_per_atom": 4.96, "band_gap_eV": 0.0, "states_at_fermi_level_per_eV_per_atom": 0.41, "unenhanced_sommerfeld_coefficient_mJ_per_K2_per_mol_of_atoms": 0.97, "density_g_per_cm3": 10.42, "volume_Å3_per_atom": 23.05, "magnetic_order": "none", "formation_energy_with_spin_orbit_eV_per_atom": -0.858, "band_gap_with_spin_orbit_eV": 0.0, "states_at_fermi_level_with_spin_orbit_per_eV_per_atom": 0.42, "dimensions_of_bonding": 3, "is_polar": false, "nearest_neighbours_Å": {"Pt–Sn": 2.62, "Ag–Sn": 2.72, "La–Sn": 3.48}, "neighbours": {"La": "8 Sn (4 at 3.48 and 4 at 3.59 Å), 6 Pt (2 at 3.53 and 4 at 3.54 Å) and 2 Ag at 3.53 Å [1 more Sn at 4.11 Å]", "Pt1": "4 Sn at 2.72 Å, 4 Ag at 3.26 Å and 4 La at 3.53 Å", "Pt2": "5 Sn (1 at 2.62 and 4 at 2.68 Å) and 4 La at 3.54 Å", "Ag": "4 Sn at 2.72 Å, 4 Pt at 3.26 Å and 4 La at 3.53 Å", "Sn1 and Sn2": "4 Pt at 2.68 Å, 4 Sn at 3.26 Å and 4 La at 3.59 Å [distorted cuboctahedron]", "Sn3": "3 Pt (1 at 2.62 and 2 at 2.72 Å), 2 Ag at 2.72 Å and 4 La at 3.48 Å [1 more La at 4.11 Å]"}, "lowest_mixture_of_other_formulas": [{"formula": "La3Pt4Sn6", "space_group": "P2_1/m", "share_of_atoms": 0.65, "formation_energy_eV_per_atom": -0.992, "structure_is_by_analogy": true}, {"formula": "LaPt2Sn2", "space_group": "P2_1/c", "share_of_atoms": 0.25, "formation_energy_eV_per_atom": -0.991, "structure_is_by_analogy": true}, {"formula": "Ag", "share_of_atoms": 0.1}], "energy_above_that_mixture_meV_per_atom": 18}, "notes_on_the_results": {"notes": ["No lower state came from starting with parallel or opposed spins."]}, "run_times": {"relaxation_and_ground_state": ["The learned potential PET-MAD, first guess at the structure, which DFT may not use (10 atoms): 13 s on 4 vCPUs (AMD EPYC).", "Our DFT code, r²SCAN single point, 7 runs (10 atoms): from 7 s (144 k-points, light settings) to 31 s (144 k-points, spin-polarised, light settings) on 4 vCPUs (AMD EPYC), summing to 2.0 min.", "Our DFT code, r²SCAN single point, 4 runs (20 atoms, 72 k-points, spin-polarised, light settings): 17 to 24 s each on 16 vCPUs (AMD EPYC), summing to 80 s.", "Our DFT code, r²SCAN relaxation (10 atoms, 192 k-points, 5 steps): 14 s on 16 vCPUs (AMD EPYC).", "Our DFT code, r²SCAN single point with band energies (10 atoms, 196 k-points, bands at 111 k-points): 13 s on 16 vCPUs (Intel Xeon).", "Our DFT code, r²SCAN single point with density of states (10 atoms, 147 k-points, 1,176-point k-mesh for the density of states): 14 s on 16 vCPUs (AMD EPYC).", "Our DFT code, r²SCAN+SOC single point with density of states (10 atoms, 147 k-points, 1,176-point k-mesh for the density of states): 46 s on 16 vCPUs (AMD EPYC).", "Together these used 53 vCPU-minutes."]}}